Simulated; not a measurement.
{"formula": "CoSn3(PO4)4", "space_group": "Pm", "property": "band gap and magnetic moments under pressure", "method": {"name": "r²SCAN+U (U = 2.3 eV on Co), from cells of slightly less and more volume with the shape and atoms relaxed, at 0 K", "program": "dft", "known_error": "In our tests of r²SCAN on nine mostly stiff crystals without moments, the gap's dE/d ln V was on average 1.0 eV from the measured one and its dE/dP 7 meV per GPa, though a soft crystal's error per GPa can be many times that, and those tests say nothing of a magnet's slopes."}, "notes": ["The slopes leave out spin–orbit coupling, which can change them.", "The remaining notes are on the crystal's structure and ground state.", "In our tests on oxides, the gap in r²SCAN with a U missed measured ones by 0.5 eV on average, and was about as often too wide as too narrow.", "r²SCAN+U can choose the wrong magnetic order, or give one to a crystal that really has none."], "caution": "Some of these results are doubtful; see the notes after them.", "structure": {"cell": {"a": 4.999, "b": 6.038, "c": 10.146, "beta": 89.97}, "sites": [["Co", "1a", 0.0371, 0, -0.0019], ["Sn", "1a", 0.3701, 0, 0.4882], ["Sn", "1b", 0.5318, 0.5, 0.0586], ["Sn", "1b", 0.8734, 0.5, 0.5595], ["P", "1a", 0.5638, 0, 0.1834], ["P", "1a", 0.7811, 0, 0.6816], ["P", "1b", 0.0988, 0.5, 0.8825], ["P", "1b", 0.3521, 0.5, 0.3494], ["O", "1a", 0.0559, 0, 0.613], ["O", "1a", 0.2672, 0, 0.1623], ["O", "1a", 0.6305, 0, 0.3329], ["O", "1a", 0.8108, 0, 0.8279], ["O", "1b", 0.156, 0.5, 0.7387], ["O", "1b", 0.2609, 0.5, 0.2048], ["O", "1b", 0.6508, 0.5, 0.3572], ["O", "1b", 0.7947, 0.5, 0.9092], ["O", "2c", 0.24, 0.3016, 0.9553], ["O", "2c", 0.2209, 0.296, 0.4199], ["O", "2c", 0.6055, 0.1929, 0.6214], ["O", "2c", 0.7092, 0.2011, 0.1152]], "relaxed_in": "r²SCAN+U (U = 2.3 eV on Co)", "starting_structure": "a calculated one from the Materials Project"}, "values": {"gap_slope_with_pressure_meV_per_GPa": -40.9, "gap_slope_with_log_volume_eV": 1.42, "least_direct_gap_slope_with_log_volume_eV": 1.58, "log_moment_slope_with_log_volume": 0.0, "hydrostatic_bulk_modulus_GPa": 34.7}, "ground_state": {"method": "r²SCAN+U", "program": "dft", "energy_above_hull_meV_per_atom": 108, "band_gap_eV": 1.33, "band_gap_with_spin_orbit_eV": 1.33, "magnetic_order": "antiferromagnetic"}, "notes_on_the_results": {"notes": ["With 2% less and more volume (steps of 0.02 in ln V), and the shape and atoms relaxed, in the same magnetic order, the pressure changes by +0.80 and −0.59 GPa, which is a bulk modulus of 34.7 GPa. Each 1% of volume changes a by 0.25%, b by 0.16% and c by 0.59%, and the angles too.", "The r²SCAN+U gap changes by −30 meV when squeezed and by +27 meV when stretched, so dE/d ln V is 1.42 eV and dE/dP is −40.9 meV per GPa.", "The least direct gap changes by −31 meV when squeezed and by +32 meV when stretched, so its dE/d ln V is 1.58 eV and its dE/dP is −45.6 meV per GPa.", "The integral of the spin density's size, which is 0.13 μB per atom, changes by +0.01% when squeezed and by −0.01% when stretched, so d ln m/d ln V is 0.00.", "Its elastic constants didn't settle whether the structure is mechanically stable, and these results are for it with its symmetry kept."]}, "run_times": {"this_property": ["r²SCAN+U relaxation in a fixed cell, 9 runs (48 atoms, 72 k-points, spin-polarised): from 2.2 min (7 steps) to 8.3 min (9 steps) on 16 vCPUs, summing to 44 min.", "r²SCAN+U single point with band energies, 3 runs (48 atoms, 72 k-points, spin-polarised): from 52 s (bands at 33 k-points) to 91 s (bands at 36 k-points) on 16 vCPUs, summing to 3.3 min.", "Together these used 13 vCPU-hours."]}}